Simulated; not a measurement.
{"formula": "Hf10NiSnSb4", "space_group": "I422", "property": "Mössbauer parameters", "of": {"nucleus": "119Sn"}, "method": {"name": "r²SCAN", "program": "dft", "known_error": "In our tests its isomer shifts missed 27 measured ones by 0.12 mm/s on average, and its splittings were typically a quarter off, and too large for tin(II)."}, "notes": ["The parameters are for atoms at rest. Velocities are for the γ ray of 23.87 keV. The splitting has the sign of eQVzz, for the excited level's tabulated quadrupole moment Q of −132 mb (Stone, IAEA, INDC(NDS)-0833, 2021).", "The isomer shift is against CaSnO₃ or SnO₂, from the density at the nucleus by a straight line that is fitted to the measured shifts of 27 sites. How well it ranks similar crystals hasn't been tested.", "Spin–orbit coupling is left out, which can move the gradients at and beside Hf, Sn and Sb. In our tests it moved some heavy elements' by next to nothing, and Bi's in Bi₂Se₃ by over half."], "structure": {"cell": {"a": 10.959, "c": 5.539}, "sites": [["Hf", "4c", 0, 0.5, 0], ["Hf", "16k", 0.0757, 0.2168, 0.2413], ["Ni", "2a", 0, 0, 0], ["Sn", "2b", 0, 0, 0.5], ["Sb", "8j", 0.1642, 0.6642, 0.25]], "relaxed_in": "r²SCAN", "starting_structure": "a calculated one, made by putting other elements into a structure from the Materials Project or the Crystallography Open Database and relaxing it with the learned potential PET-OMat"}, "values": {"sites": {"Sn": {"isomer_shift_mm_per_s": 1.55, "quadrupole_splitting_mm_per_s": -0.66, "Vzz_1e21_V_per_m2": 7.93, "asymmetry": 0, "Vzz_axis": "along c (towards a neighbouring Ni)"}}}, "ground_state": {"method": "r²SCAN", "program": "dft", "energy_above_hull_meV_per_atom": 24, "magnetic_order": "none"}, "notes_on_the_results": {"notes": ["By Löwdin's projections, Sn's valence shell holds 1.24 s and 3.21 p electrons, of which the p orbital along the axis of Vzz holds 1.05 electrons, and the two across it 1.08 each on average. These counts move charge from anions to cations, so they compare only between sites with like neighbours, and to about 0.03 electron. In our tests an imbalance of under 0.2 electron followed the gradient poorly. In a few test crystals an s electron was worth about +3.6 mm/s of shift, and a p electron −0.4."]}, "run_times": {"this_property": ["r²SCAN single point with electric field gradients, 2 runs (16 atoms): 44 s (320 k-points) and 1.7 min (648 k-points) on 16 vCPUs (Intel Xeon).", "r²SCAN single point (16 atoms, 320 k-points): 63 s on 16 vCPUs (Intel Xeon).", "Together these used 56 vCPU-minutes."]}}